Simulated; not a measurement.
{"film": "amorphous InGaZnO₄ of low density (5.24 g/cm³)", "defect": "one added H", "method": "Plane-wave PAW DFT in VASP 6.6.1, with the potentials In_d, Ga_d_GW, Zn, O and H, at 450 eV, in a periodic amorphous cell of about 72 metal atoms, made self-consistent at the one k-point (¼, ¼, ¼). Each run begins with a rough one in PBEsol, which in a charged cell gives a BRMIX warning, as it starts from neutral atoms. Every run is a single point at a structure that r²SCAN relaxed in our DFT code, in a cell that a learned potential had quenched. A defect's structure is a minimum from a search about one site. It needn't be the lowest there, nor its charge the stable one. The cell has one defect for about 100 O, and a uniform background cancels any charge. Its O are matched to the perfect film's by the least movement, which also names any vacant site, and a distance from the defect is from the nearest of that site and its H. r²SCAN and LAK are meta-GGAs, and HSE06 is a screened hybrid. A shift is a core electron's binding energy, as XPS sees it, less its element's mean in the perfect cell. An initial-state shift has no hole, and is that of the depth of r²SCAN's 1s level, for the metals too. A shift with the hole comes from the cost in total energy of taking an electron from one atom's O 1s, In 3d, Ga 2p or Zn 2p shell and out of the cell, while the valence electrons relax, without spin, and the atoms and the other core electrons are held. That cost less the 1s level's depth is set against its mean over eight O, or two atoms of that metal, drawn at random from the perfect cell, and the difference is added to the initial-state shift. A defect's cell is aligned with the perfect one on the levels of the half of the atoms that lie furthest from the defect. The atoms described are any hydroxyl's O, the nearest metal to any H on metal and, where electrons are trapped, the nearby metal or pair of metals whose spheres gain most s electrons in r²SCAN. Beside an H, those must also match the metals that hold the electrons in our DFT code. If that leaves no O or no metal, the most changed one is added, which is that within 4 Å whose 1s level the defect moves most, up or down. In, Ga and Zn count as bonded to O within 2.65, 2.35 and 2.5 Å, and to H within 2.45, 2.2 and 2.25, and H to O within 1.3.", "film's_making": "The film is modelled by 8 cubic, periodic and stoichiometric cells of 168 atoms, with no surface and no hydrogen of their own. A learned potential cooled each from a melt, at 10 K/ps from 1,900 to 700 K, in a swollen box that it then released, which left it less dense, with wider voids. r²SCAN relaxed the cells to zero pressure, though a cube keeps a shear stress of about 1 GPa, and aged them: it put a vacancy (neutral, and +2) or a proton at each O, or a hydride beside each metal atom, relaxed, undid that and relaxed again, and kept any form that was over 0.04 eV lower with no O–O or metal–metal bond. A wider search can still find lower ones. A sputtered or ALD film isn't made so, and its structure may differ.", "known_errors": "An initial-state shift can have the wrong sign beside a defect: in our first 450 or so defects, r²SCAN's hole added 0.4 to 1.0 eV at a hydroxyl, and took 0.3 to 1.0 eV from a metal with trapped electrons, 0.2 ± 0.1 from a hydride's metal and 0.1 ± 0.2 from an O beside a vacancy. Beside a charged defect that was alone, with no free carriers, the shifts would be roughly 0.2 eV higher for each positive charge and lower for each negative one, which can be 100% of them, and that isn't added. The few drawn atoms leave the zero of the shifts with a hole unsure by about 0.04 eV, or 8% of a shift of 0.5 eV. In five defects' cells, a cutoff of 600 eV or four k-points moved r²SCAN's shifts by at most 0.01 eV, or 2% of their mean size. Between gases, such shifts were within about 5% of those of PySCF with all electrons, though each metal had only two or three gases. No larger cell was tried, and no second code has repeated a film.", "lab_check": "Against hydroxyls' measured O 1s shifts in eight crystalline hydroxides and oxyhydroxides, r²SCAN's were 14% (0.16 eV) off on average, mostly too small, which passes our bar of 25%. LAK's and HSE06's were 12% off. In amorphous InGaZnO₄, ZnGa₂O₄ and ZnAl₂O₄, seven separations of O 1s from a metal's line, less the same in that metal's own oxide, were 92% (0.23 eV) off in r²SCAN, which misses that bar, though the sources themselves scatter by 0.1 to 0.3 eV. The shifts of metal–metal bonds in GaSe and InSe had the right sign and were 33% too small, but are too few for a test. No shift at a vacancy or a hydride was checked.", "series": "XPS shifts: added H atoms in amorphous InGaZnO₄ of low density (5.24 g/cm³)", "cell": {"name": "cell 7, site 77", "atoms_with_no_defect": "In24 Ga24 Zn24 O96", "side_Å": 13.43, "film's_density_g/cm³": 5.24}, "charge": "−1", "hydrogen_is": "H on metal", "atoms_within_4_Å_of_the_defect_or_described_below,_by_their_numbers_in_this_cell,_xyz_in_Å": "H 168: 0.00 0.00 0.00; In 6: -1.24 -0.42 -1.29; In 9: 0.14 1.78 0.56; O 72: 2.24 -0.08 -0.84; O 131: -0.44 0.81 2.41; O 119: -2.66 0.37 0.07; O 126: -0.43 2.30 -1.43; Zn 60: -2.12 -0.06 1.87; O 133: 1.40 -1.50 1.97; O 77: -1.01 -2.47 -1.01; Zn 50: 2.63 -1.43 0.33; O 147: 0.08 -0.36 -3.08; Zn 55: 1.93 -0.94 -2.55; O 152: 1.97 2.69 0.59; Ga 36: 0.44 -3.60 -0.99; In 7: 0.09 -0.95 3.64; In 3: 0.29 1.70 -3.35; O 95: -1.83 -1.61 2.90; In 14: 3.50 1.47 -0.10; O 127: -2.55 -0.11 -2.89; O 74: -0.69 3.33 1.87; O 98: 1.84 -2.90 -1.97", "about_this_form": ["The perfect film here is a lower form of the cell, to which the search for this defect led, though the drawn atoms are the first form's.", "This form came from a search for H on metal, which usually isn't the lowest at this charge: in r²SCAN a hydroxyl beside a metal–metal bond is often lower.", "The film doesn't go back once this defect is undone, so its changes include a lasting rearrangement."], "atoms": [{"line": "O 1s of atom 72", "is": "the most changed O within 4 Å", "neighbours_(and_how_many_O_each_metal_has)": "Zn at 1.83 Å (4 O), Zn at 1.95 Å (4 O), In at 2.13 Å (5 O)", "from_the_defect_Å": 2.4, "in_the_perfect_film": "Zn at 1.90 Å (4 O), Zn at 2.02 Å (4 O), In at 2.21 Å (5 O), In at 2.56 Å (6 O)", "moved_from_there_Å": 0.55, "initial-state_shift_in_r²SCAN_eV": -0.82, "of_which_the_change_from_the_perfect_film_eV": -0.51, "shift_with_the_hole_eV": {"r²SCAN": -1.09, "LAK": -1.13, "HSE06": -1.18}}, {"line": "In 3d of atom 6", "is": "the nearest metal to an H on metal", "neighbours": "O at 2.08, 2.09, 2.12 and 2.23 Å; H at 1.84 Å; nearest metal Zn at 2.92 Å", "from_the_defect_Å": 1.84, "in_the_perfect_film": "O at 2.04, 2.06, 2.10, 2.25 and 2.37 Å; nearest metal Zn at 2.72 Å", "moved_from_there_Å": 0.84, "initial-state_shift_in_r²SCAN_eV": -0.39, "of_which_the_change_from_the_perfect_film_eV": -0.18, "shift_with_the_hole_eV": {"r²SCAN": -0.56, "LAK": -0.56, "HSE06": -0.59}}], "other_atoms_within_4_Å": {"columns": "the atom (and its neighbours), its distance from the defect in Å, its initial-state shift in r²SCAN, and the change in that from the perfect film, in eV", "rows": ["In 9 (4 O and 1 H, was 6 O) 1.87 -0.06 0.28", "O 131 (In2GaZn) 2.58 -0.07 0.26", "O 119 (In2Zn, was In3Zn) 2.68 -0.55 -0.36", "O 126 (In3) 2.74 -0.22 0.25", "Zn 60 (4 O) 2.83 -0.17 -0.17", "O 133 (In2Zn2) 2.84 -0.47 -0.01", "O 77 (InGaZn) 2.85 -0.50 -0.12", "Zn 50 (4 O) 3.01 0.30 -0.05", "O 147 (In2Zn2) 3.10 -0.02 -0.15", "Zn 55 (4 O) 3.34 -0.48 -0.41", "O 152 (In2Zn) 3.39 -0.53 0.25", "Ga 36 (4 O) 3.76 -0.28 -0.18", "In 7 (6 O) 3.76 -0.38 0.15", "In 3 (5 O) 3.77 0.41 0.03", "O 95 (InGaZn) 3.79 -0.47 -0.07", "In 14 (5 O) 3.80 -0.72 -0.15", "O 127 (In2Zn) 3.86 -0.84 -0.29", "O 74 (In2Ga) 3.88 -0.43 0.30", "O 98 (Ga2Zn, was Ga2Zn2) 3.96 0.35 -0.31"]}, "initial-state_shifts_in_r²SCAN_of_the_cell's_96_O": {"mean_change_from_the_perfect_film_of_the_12_within_4_Å_eV": -0.06, "greatest_eV": {"here": 0.95, "at_the_same_sites_in_the_perfect_film": 0.88}, "number_over_+0.8_eV": {"here": 3, "at_the_same_sites_in_the_perfect_film": 3}}, "rough_addition_to_the_shifts_beside_the_defect_if_it_were_alone,_with_no_background_or_free_carriers,_as_a_point_charge_in_the_film's_calculated_static_permittivity_eV": -0.25, "mean_seconds_for_one_hole_on_16_vCPUs,_with_the_last_two_starting_from_r²SCAN's_orbitals": {"the start in PBEsol": 238, "r²SCAN": 361, "LAK": 414, "HSE06": 2364}, "run_times": ["r²SCAN ground state, with core levels and field gradients, in VASP, 2 runs (168 to 169 atoms): 593 to 1,178 s each on 16 vCPUs (AMD EPYC, Intel Xeon).", "single points with a core hole in r²SCAN, then LAK, then HSE06, in VASP, 2 runs (169 atoms): 3,014 to 3,742 s each on 16 vCPUs (Intel Xeon).", "LAK ground state, with core levels and field gradients, in VASP (169 atoms): 675 s on 16 vCPUs (Intel Xeon).", "HSE06 ground state, with core levels and field gradients, in VASP (169 atoms): 4,039 s on 16 vCPUs (AMD EPYC)."]}